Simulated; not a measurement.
{"formula": "BaCaMgSbAs", "space_group": "Cmc2_1", "property": "shifts of the vibrations at Γ with pressure", "method": {"name": "harmonic modes at Γ, from force constants by displacements in r²SCAN+rVV10, in cells with 2% less and more volume, with the shape and atoms relaxed", "program": "The DFT code, with our own scripts for the modes and their slopes", "known_error": "In our tests on 14 insulators without moments, half of 62 measured slopes, all under 10 cm⁻¹ per GPa, were met within 0.4, and nine in ten within 1.1."}, "notes": ["A Grüneisen parameter is −d ln ν/d ln V, and a slope is that times the frequency over the bulk modulus, both at zero pressure and 0 K.", "In our tests, two codes' Grüneisen parameters differed by up to 0.15 for lines above 170 cm⁻¹, and mostly by up to 0.4 for those from 90 to 150, and none under 90 was compared. For a line near 90 cm⁻¹ that pressure softens fast, they were −5.9 and −4.4.", "Polar modes are taken at their transverse frequencies.", "The values leave out spin–orbit coupling.", "The remaining notes are on the crystal's structure and ground state.", "Without spin–orbit coupling, a narrow gap in r²SCAN+rVV10 of a compound of Sb, Te, Hg or Tl can be too wide as well as too narrow."], "values": {"highest_mode_slope_cm-1_per_GPa": 8.0, "highest_mode_gruneisen_parameter": 1.17, "least_gruneisen_parameter_of_modes_from_50_cm-1": 0.0, "modes": [{"frequency_cm-1": 57, "symmetry": "A2", "allowed_in": "Raman", "gruneisen_parameter": 1.2, "slope_cm-1_per_GPa": 1.7, "kinetic_energy_and_motion": "Ba 85%"}, {"frequency_cm-1": 65, "symmetry": "B2", "allowed_in": "Raman and infrared", "gruneisen_parameter": 0.0, "slope_cm-1_per_GPa": 0.0, "kinetic_energy_and_motion": "Sb 51%, Ba 45%"}, {"frequency_cm-1": 69, "symmetry": "B1", "allowed_in": "Raman and infrared", "gruneisen_parameter": 2.3, "slope_cm-1_per_GPa": 3.8, "kinetic_energy_and_motion": "Ba 63%"}, {"frequency_cm-1": 74, "symmetry": "A1", "allowed_in": "Raman and infrared", "gruneisen_parameter": 0.6, "slope_cm-1_per_GPa": 1.0, "kinetic_energy_and_motion": "Ba 48%, Sb 36%"}, {"frequency_cm-1": 77, "symmetry": "A1", "allowed_in": "Raman and infrared", "gruneisen_parameter": 1.6, "slope_cm-1_per_GPa": 3.0, "kinetic_energy_and_motion": "Ba 60%, As 20%"}, {"frequency_cm-1": 88, "symmetry": "A2", "allowed_in": "Raman", "gruneisen_parameter": 1.4, "slope_cm-1_per_GPa": 2.9, "kinetic_energy_and_motion": "Sb 75%"}, {"frequency_cm-1": 96, "symmetry": "A1", "allowed_in": "Raman and infrared", "gruneisen_parameter": 1.3, "slope_cm-1_per_GPa": 2.9, "kinetic_energy_and_motion": "Sb 45%, As 25%, Ca 15%"}, {"frequency_cm-1": 97, "symmetry": "B2", "allowed_in": "Raman and infrared", "gruneisen_parameter": 2.4, "slope_cm-1_per_GPa": 5.7, "kinetic_energy_and_motion": "Ba 55%, Sb 39%"}, {"frequency_cm-1": 104, "symmetry": "A1", "allowed_in": "Raman and infrared", "gruneisen_parameter": 1.8, "slope_cm-1_per_GPa": 4.5, "kinetic_energy_and_motion": "Sb 52%, Ba 37%"}, {"frequency_cm-1": 104, "symmetry": "B2", "allowed_in": "Raman and infrared", "gruneisen_parameter": 2.1, "slope_cm-1_per_GPa": 5.2, "kinetic_energy_and_motion": "Ba 59%, Sb 22%, As 16%"}, {"frequency_cm-1": 108, "symmetry": "B1", "allowed_in": "Raman and infrared", "gruneisen_parameter": 0.9, "slope_cm-1_per_GPa": 2.4, "kinetic_energy_and_motion": "Sb 51%, As 39%"}, {"frequency_cm-1": 116, "symmetry": "A2", "allowed_in": "Raman", "gruneisen_parameter": 2.3, "slope_cm-1_per_GPa": 6.3, "kinetic_energy_and_motion": "As 88%"}, {"frequency_cm-1": 128, "symmetry": "B2", "allowed_in": "Raman and infrared", "gruneisen_parameter": 0.9, "slope_cm-1_per_GPa": 2.7, "kinetic_energy_and_motion": "As 49%, Sb 44%"}, {"frequency_cm-1": 135, "symmetry": "A1", "allowed_in": "Raman and infrared", "gruneisen_parameter": 0.8, "slope_cm-1_per_GPa": 2.5, "kinetic_energy_and_motion": "As 58%, Sb 17%, Mg 17%"}, {"frequency_cm-1": 145, "symmetry": "A2", "allowed_in": "Raman", "gruneisen_parameter": 1.7, "slope_cm-1_per_GPa": 5.9, "kinetic_energy_and_motion": "Ca 91%"}, {"frequency_cm-1": 153, "symmetry": "B2", "allowed_in": "Raman and infrared", "gruneisen_parameter": 0.8, "slope_cm-1_per_GPa": 2.9, "kinetic_energy_and_motion": "As 74%"}, {"frequency_cm-1": 154, "symmetry": "A1", "allowed_in": "Raman and infrared", "gruneisen_parameter": 1.4, "slope_cm-1_per_GPa": 5.3, "kinetic_energy_and_motion": "Ca 67%, As 23%"}, {"frequency_cm-1": 159, "symmetry": "A1", "allowed_in": "Raman and infrared", "gruneisen_parameter": 1.4, "slope_cm-1_per_GPa": 5.5, "kinetic_energy_and_motion": "Ca 66%, As 18%"}, {"frequency_cm-1": 163, "symmetry": "B1", "allowed_in": "Raman and infrared", "gruneisen_parameter": 2.1, "slope_cm-1_per_GPa": 8.3, "kinetic_energy_and_motion": "Ca 67%, As 29%"}, {"frequency_cm-1": 171, "symmetry": "B2", "allowed_in": "Raman and infrared", "gruneisen_parameter": 1.47, "slope_cm-1_per_GPa": 6.0, "kinetic_energy_and_motion": "Mg 45%, Ca 36%, As 17%; stretches Mg–As"}, {"frequency_cm-1": 195, "symmetry": "B2", "allowed_in": "Raman and infrared", "gruneisen_parameter": 0.87, "slope_cm-1_per_GPa": 4.0, "kinetic_energy_and_motion": "Ca 76%"}, {"frequency_cm-1": 195, "symmetry": "A1", "allowed_in": "Raman and infrared", "gruneisen_parameter": 1.42, "slope_cm-1_per_GPa": 6.6, "kinetic_energy_and_motion": "Mg 69%, As 22%; stretches Mg–As"}, {"frequency_cm-1": 244, "symmetry": "B2", "allowed_in": "Raman and infrared", "gruneisen_parameter": 1.01, "slope_cm-1_per_GPa": 5.9, "kinetic_energy_and_motion": "Ca 49%, Mg 46%"}, {"frequency_cm-1": 265, "symmetry": "B2", "allowed_in": "Raman and infrared", "gruneisen_parameter": 1.09, "slope_cm-1_per_GPa": 6.9, "kinetic_energy_and_motion": "Mg 75%, Ca 16%; stretches Mg–As"}, {"frequency_cm-1": 267, "symmetry": "A1", "allowed_in": "Raman and infrared", "gruneisen_parameter": 1.01, "slope_cm-1_per_GPa": 6.4, "kinetic_energy_and_motion": "Mg 83%; stretches Mg–As and Mg–Sb"}, {"frequency_cm-1": 285, "symmetry": "A2", "allowed_in": "Raman", "gruneisen_parameter": 1.13, "slope_cm-1_per_GPa": 7.7, "kinetic_energy_and_motion": "Mg 91%; stretches Mg–Sb"}, {"frequency_cm-1": 286, "symmetry": "B1", "allowed_in": "Raman and infrared", "gruneisen_parameter": 1.17, "slope_cm-1_per_GPa": 8.0, "kinetic_energy_and_motion": "Mg 88%; stretches Mg–Sb"}], "bulk_modulus_GPa": 42, "percent_change_of_axes_for_1_percent_of_volume": {"a": 0.27, "b": 0.32, "c": 0.4}}, "structure": {"cell": {"a": 4.596, "b": 18.399, "c": 7.204}, "sites": [["Ba", "4a", 0, 0.1913, 0], ["Ca", "4a", 0, 0.0203, 0.2775], ["Mg", "4a", 0, 0.4113, 0.117], ["Sb", "4a", 0, 0.1648, 0.511], ["As", "4a", 0, 0.4478, 0.4893]], "relaxed_in": "r²SCAN+rVV10", "starting_structure": "a calculated one from the Open Quantum Materials Database"}, "ground_state": {"method": "r²SCAN+rVV10", "program": "dft", "energy_above_hull_meV_per_atom": 8, "magnetic_order": "none"}, "notes_on_the_results": {"notes": ["A separate calculation of its harmonic spectrum, by frozen waves, found no imaginary mode at its own wavevectors."]}, "run_times": {"this_property": ["r²SCAN+rVV10 relaxation in a fixed cell, 6 runs (10 atoms, 120 k-points): from 17 s (2 steps) to 35 s (5 steps) on 16 vCPUs (AMD EPYC), summing to 2.4 min.", "r²SCAN+rVV10 finite-difference Γ-point phonons with their ground state, 4 runs (10 atoms): from 3.5 min (120 k-points) to 16 min (360 k-points) on 16 vCPUs (Intel Xeon), summing to 36 min.", "Together these used 10 vCPU-hours."]}}